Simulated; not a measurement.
{"formula": "Tl2YGaCl6", "space_group": "R-3", "property": "electric field gradients and quadrupole couplings", "method": {"name": "r²SCAN+rVV10", "program": "dft", "known_error": "In our tests on 74 crystals, 83 quadrupole couplings of various elements lay typically 10% from the measured ones, and within 25% four times in five, though small ones can be far off."}, "notes": ["The gradients are for atoms at rest. Vzz is the tensor's principal value of largest size. A coupling is the size of eQVzz/h, for the isotope's tabulated quadrupole moment Q (Stone, IAEA, INDC(NDS)-0833, 2021).", "Spin–orbit coupling is left out, which can move the gradients at and beside Tl. In our tests it moved some heavy elements' by next to nothing, and Bi's in Bi₂Se₃ by over half.", "We haven't compared a gradient at Tl with measurement, so the known error doesn't cover it.", "The remaining notes are on the crystal's structure and ground state.", "The gap of a halide in r²SCAN+rVV10 is typically 25 to 35% too narrow, by our tests.", "With spin–orbit coupling a gap in r²SCAN+rVV10 is usually too narrow, so it needn't be nearer the real one than the gap without."], "caution": "The crystal's structure or ground state is in some doubt; see the notes after the results.", "values": {"sites": {"Tl": {"Vzz_1e21_V_per_m2": 6.43, "asymmetry": 0.0}, "Y": {"Vzz_1e21_V_per_m2": 0.61, "asymmetry": 0.0}, "Ga": {"Vzz_1e21_V_per_m2": 1.56, "asymmetry": 0.0, "isotope": "69Ga", "quadrupole_coupling_size_MHz": 6.43, "highest_NQR_line_MHz": 3.22}, "Cl": {"Vzz_1e21_V_per_m2": 3.13, "asymmetry": 0.14, "Vzz_axis": "at 18° to its shortest bond (to Y)", "isotope": "35Cl", "quadrupole_coupling_size_MHz": 6.19, "highest_NQR_line_MHz": 3.1}}}, "structure": {"cell": {"a": 7.837, "c": 16.806}, "sites": [["Tl", "6c", 0, 0, 0.2478], ["Y", "3a", 0, 0, 0], ["Ga", "3b", 0, 0, 0.5], ["Cl", "18f", 0.0375, 0.4215, 0.7565]], "relaxed_in": "r²SCAN+rVV10", "starting_structure": "a calculated one from the Alexandria database"}, "ground_state": {"method": "r²SCAN+rVV10", "program": "dft", "energy_above_hull_meV_per_atom": 90, "magnetic_order": "none"}, "notes_on_the_results": {"notes": ["Among the atoms of Cl, Vzz lies along 3 different directions.", "By Löwdin's projections, Cl's p orbital along the axis of Vzz holds 1.77 electrons, and the two across it 1.84 each on average. These counts move charge from anions to cations, so they compare only between sites with like neighbours, and to about 0.03 electron. In our tests an imbalance of under 0.2 electron followed the gradient poorly.", "The remaining notes are on the crystal's structure and ground state.", "The crystal's relaxation moved far from the starting structure.", "The crystal's relaxation began in space group R3 with 10 atoms in the primitive cell, and ended within 0.03 Å of the higher symmetry of space group R-3."]}, "run_times": {"this_property": ["r²SCAN+rVV10 single point with electric field gradients (10 atoms, 5×5×5 k-mesh): 33 s on 4 vCPUs (Intel Xeon).", "r²SCAN+rVV10 single point (10 atoms, 5×5×5 k-mesh): 39 s on 4 vCPUs (Intel Xeon).", "Together these used 4.8 vCPU-minutes."]}}